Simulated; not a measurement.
{"formula": "LaCoNi", "space_group": "Imma", "property": "magnetic ground state among collinear orders", "method": {"name": "r²SCAN", "program": "dft", "known_error": "On metals of V to Ni other than oxides and halides in our tests, it told rightly whether a magnet has a net moment or is an antiferromagnet in 82 of 96, made strong magnets' net moments 14% too large on average, and gave moments to 13 of 22 that have no magnetic order. Its competing phases and elements may have used any of our builds. Put on one zero, their energies agreed within 0.13 meV per atom in nine of ten, but about one magnetic run in fifty ended in another state."}, "notes": ["The moments are spins alone, and a site's is that within a sphere whose radius is about 0.4 of its atom's shortest bond.", "r²SCAN puts the magnetic metals Cr, Fe and Co too low in energy beside many of their compounds, so one that has been made can seem unstable, most of all where that element is among its competing phases.", "Plain r²SCAN's moments in the antiferromagnetic metals that we tested were about right where the measured ones are large, but 1 to 2 μB too high where those are about 2 μB or less. Plain r²SCAN also gives moments, small or large, to many metals that have no magnetic order."], "caution": "Some of these results are doubtful; see the notes after them.", "structure": {"cell": {"a": 4.865, "b": 5.36, "c": 7.592}, "sites": [["La", "4e", 0, 0.25, 0.6166], ["Co", "4c", 0.25, 0.25, 0.25], ["Ni", "4a", 0, 0, 0]], "relaxed_in": "r²SCAN", "starting_structure": "a guess, made by putting other elements into a known structure and scaling its cell"}, "values": {"magnetic_order": "antiferromagnetic", "kind_of_order_is_decided_in_this_method": true, "net_moment_μB_per_formula_unit": 0.0, "site_moments_μB": {"La": [0.07, -0.07], "Co": [1.51, -1.51], "Ni": [0.08, -0.08, 0.0]}, "list_of_orders": [{"order": "the ground state's order (spins opposed in none of the Co–Co pairs at 2.44 Å and half at 4.64 Å)", "energy_meV_per_magnetic_atom": -56}, {"order": "spins opposed in none of the Co–Co pairs at 2.44 Å and 3/4 at 4.64 Å", "energy_meV_per_magnetic_atom": -42}, {"order": "spins opposed in none of the Co–Co pairs at 2.44 Å and all at 4.64 Å", "energy_meV_per_magnetic_atom": -32}, {"order": "parallel spins", "energy_meV_per_magnetic_atom": 0}, {"order": "spins opposed in all of the Co–Co pairs at 2.44 Å and none at 4.64 Å (0.8 μB on Co)", "energy_meV_per_magnetic_atom": 191}]}, "ground_state": {"method": "r²SCAN", "program": "dft", "energy_above_hull_meV_per_atom": 88}, "notes_on_the_results": {"notes": ["By their coarse meshes of k-points, the list's energies can be several meV off.", "Another structure of this formula, one from Alexandria in space group Imma too but with its atoms arranged differently, lies 11 meV per atom below the crystal.", "Spins are parallel out to 2.43 Å, and opposed in half of the Co–Co pairs at 4.65 Å and in none at 4.86 Å. The spins form alternating (011) layers, 4.4 Å apart.", "This is the lowest state found from 11 collinear starts. The list's distances and energies, per Co, are from rougher runs with fewer k-points, on the structure relaxed from parallel spins. With the two compared states relaxed and with the full k-points, this state lies 59 meV per Co below parallel spins. The list leaves out further states, from +106 up.", "In its magnetic order, a distortion strains the crystal by up to 0.7%, which is averaged out in the structure that is given."]}}